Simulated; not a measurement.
{"formula": "CsMgUF6", "space_group": "Imma", "property": "Bader charges", "method": {"name": "r²SCAN+U (U = 1 eV on uranium), with Bader's analysis of the density", "program": "our DFT code", "known_error": "In our tests on over 100 crystals, our DFT code's and VASP's mean charges of an element differed by 0.01 e in the median, and by about 0.3 e at most, in perchlorates, where our DFT code's match a calculation with all the electrons."}, "notes": ["Sites are numbered by element in the order of the structure's list, and are given only where an element's atoms differ by 0.05 e or more.", "A Bader charge is not an oxidation state: in a salt it's usually smaller, and in an alloy it also counts how the atoms share the space.", "Our own script averages the atoms' charges, and gives any maximum of the density on a bond between two like atoms of a non-metal or metalloid to those atoms.", "The values leave out spin–orbit coupling.", "The remaining notes are on the crystal's structure and ground state.", "The ground state's moments on uranium are the spins alone, without the orbital moments that spin–orbit coupling brings. The real moments on uranium, and their order, may be quite different, or they may vanish.", "In our tests on UO₂, CeO₂ and CeF₃, the gap in r²SCAN+U was about 1 to 3 eV too narrow (against the measured gaps in Chen and Kaltsoyannis, J. Phys. Chem. C 126, 11426, 2022; Lukens et al., Chemical Science, 2023; and Itoh et al., Journal of Luminescence, 2009).", "With spin–orbit coupling a gap in r²SCAN+U is usually too narrow, so it needn't be nearer the real one than the gap without.", "r²SCAN+U can choose the wrong magnetic order, or give one to a crystal that really has none."], "caution": "The crystal's structure or ground state is in some doubt; see the notes after the results.", "structure": {"cell": {"a": 8.09, "b": 7.445, "c": 10.295}, "sites": [["Cs", "4e", 0, 0.25, 0.6618], ["Mg", "4a", 0, 0, 0], ["U", "4c", 0.25, 0.25, 0.25], ["F", "4e", 0, 0.25, 0.3666], ["F", "4e", 0, 0.25, 1.0664], ["F", "16j", 0.1774, -0.0168, 0.1329]], "relaxed_in": "r²SCAN+U (U = 1 eV on uranium)", "starting_structure": "a calculated one from the Alexandria database"}, "values": {"mean_charges_e": {"Cs": 0.93, "Mg": 1.79, "U": 2.38, "F": -0.85}, "charges_of_unlike_sites_e": {"F1": -0.81, "F2": -0.88, "F3": -0.85}, "mean_basin_volumes_Å3": {"Cs": 35.3, "Mg": 4.5, "U": 19.7, "F": 15.7}}, "ground_state": {"method": "r²SCAN+U", "program": "our DFT code", "energy_above_hull_meV_per_atom": 57, "magnetic_order": "antiferromagnetic"}, "notes_on_the_results": {"notes": ["The remaining notes are on the crystal's structure and ground state.", "The crystal's relaxation moved far from the starting structure.", "The ground state's band edges weren't searched for again with spin–orbit coupling, so its gap with that may be too wide."]}, "run_times": {"this_property": ["Our DFT code, r²SCAN+U single point with Bader charges (36 atoms, 64 k-points, spin-polarised): 44 s on 16 vCPUs (AMD EPYC)."]}}